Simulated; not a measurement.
{"formula": "Tl5Se2Cl", "space_group": "P4/ncc", "property": "band gap", "method": {"name": "HSE06, without phonons or spin–orbit coupling, but for the values that name the coupling", "program": "dft", "known_error": "In our tests on 27 semiconductors to which it gave under 1 eV, HSE06 missed the measured gap by 0.2 eV on average."}, "notes": ["The change that spin–orbit coupling makes to the gap is from HSE06 made self-consistent with it.", "In our tests on five halides of Tl or Pb, HSE06's gap with the coupling was 0.4 to 1.0 eV narrower than the measured one."], "caution": "The crystal's structure or ground state is in some doubt; see the notes after the results.", "structure": {"origin_choice": 2, "cell": {"a": 8.562, "c": 12.789}, "sites": [["Tl", "4c", 0.25, 0.25, 0.202], ["Tl", "16g", 0.0866, 0.6187, 0.1025], ["Se", "8f", 0.0913, 0.9087, 0.25], ["Cl", "4c", 0.25, 0.25, 0.4505]], "relaxed_in": "r²SCAN+rVV10", "starting_structure": "a calculated one from the Materials Project"}, "values": {"band_gap_eV": 0.71, "gap_type": "direct", "valence_top_at": "Γ", "conduction_bottom_at": "Γ", "least_direct_gap_eV": 0.71, "band_gap_with_spin_orbit_eV": 0.56, "least_direct_gap_with_spin_orbit_eV": 0.56}, "ground_state": {"method": "r²SCAN+rVV10", "program": "dft", "energy_above_hull_meV_per_atom": 0, "band_gap_eV": 0.56, "band_gap_with_spin_orbit_eV": 0.41, "magnetic_order": "none"}, "notes_on_the_results": {"notes": ["The coupling changes the ground state's gap by at most a third, and on average narrows its direct gaps by under a third of the least one, so the bands are taken not to be inverted by it.", "The remaining notes are on the crystal's structure and ground state.", "Learned potentials relaxed some other structures of this formula and put them higher, and DFT didn't calculate them, so one may still be lower.", "The ground state's band edges weren't searched for again with spin–orbit coupling, so its gap with that may be too wide."]}, "run_times": {"this_property": ["HSE06 single point with band energies, 2 runs (32 atoms, bands at 4 k-points): 51 s (8 k-points) and 64 s (18 k-points) on 32 vCPUs (AMD EPYC).", "HSE06+SOC single point (32 atoms, 18 k-points): 4.5 min on 32 vCPUs (AMD EPYC).", "Together these used 3.4 vCPU-hours."]}}